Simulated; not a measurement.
{"formula": "Sr2Pd2Bi", "space_group": "C2/c", "property": "electric field gradients and quadrupole couplings", "method": {"name": "r²SCAN+rVV10", "program": "our DFT code", "known_error": "In our tests on 74 crystals, 83 quadrupole couplings of various elements lay typically 10% from the measured ones, and within 25% four times in five, though small ones can be far off."}, "notes": ["The gradients are for atoms at rest. Vzz is the tensor's principal value of largest size. A coupling is the size of eQVzz/h, for the isotope's tabulated quadrupole moment Q (Stone, IAEA, INDC(NDS)-0833, 2021, and for Bi arXiv:2503.19488). The gradients are calculated with harder PAW data than usual, which can change the gradients at elements other than Bi by about a tenth.", "Spin–orbit coupling is left out, which can move the gradients at and beside Bi. In our tests it moved some heavy elements' by next to nothing, and Bi's in Bi₂Se₃ by over half.", "The gradient at Pd is what is left of large parts that cancel. In our repeats of gradients over 0.3 × 10²¹ V/m² that passed our other checks, our DFT code's and VASP's sizes differed by over a quarter at 3 of 36 sites of Pd and 12 of 55 of Pt."], "caution": "Some of these results are doubtful; see the notes after them.", "structure": {"cell": {"a": 10.347, "b": 5.918, "c": 8.621, "beta": 103.81}, "sites": [["Sr", "8f", 0.1487, 0.1533, 0.15], ["Pd", "8f", 0.1354, 0.3699, 0.4913], ["Bi", "4e", 0, 0.6681, 0.25]], "relaxed_in": "r²SCAN+rVV10", "starting_structure": "a calculated one from the Alexandria database"}, "values": {"sites": {"Sr": {"Vzz_1e21_V_per_m2": 4.53, "asymmetry": 0.58, "isotope": "87Sr", "quadrupole_coupling_size_MHz": 33.4, "highest_NQR_line_MHz": 5.41}, "Pd": {"Vzz_1e21_V_per_m2": 14.3, "asymmetry": 0.44, "isotope": "105Pd", "quadrupole_coupling_size_MHz": 227, "highest_NQR_line_MHz": 65.8}, "Bi": {"Vzz_1e21_V_per_m2": 30.0, "asymmetry": 0.32, "Vzz_axis": "at 82° to its shortest bond (to Pd)", "isotope": "209Bi", "quadrupole_coupling_size_MHz": 306, "highest_NQR_line_MHz": 50.6}}}, "ground_state": {"method": "r²SCAN+rVV10", "program": "our DFT code", "energy_above_hull_meV_per_atom": 71, "magnetic_order": "none"}, "notes_on_the_results": {"notes": ["By Löwdin's projections, Bi's p orbital along the axis of Vzz holds 1.11 electrons, and the two across it 1.25 each on average. These counts move charge from anions to cations, so they compare only between sites with like neighbours, and to about 0.03 electron. In our tests an imbalance of under 0.2 electron followed the gradient poorly.", "At Sr and Pd, a coarser mesh of k-points may change the gradient by up to a quarter, or by 0.04 × 10²¹ V/m² where it is small.", "The remaining notes are on the crystal's structure and ground state.", "Another structure of this formula, one from Alexandria in space group Immm, lies 12 meV per atom below the crystal."]}, "run_times": {"this_property": ["Our DFT code, r²SCAN+rVV10 single point with electric field gradients, 2 runs (10 atoms, 800 eV cutoff): 94 s (726 k-points) and 3.0 min (1,568 k-points) on 16 vCPUs (Intel Xeon).", "Our DFT code, r²SCAN+rVV10 single point (10 atoms, 405 k-points): 31 s on 16 vCPUs (Intel Xeon).", "Together these used 81 vCPU-minutes."]}}